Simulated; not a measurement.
{"formula": "CsYbS2", "space_group": "R-3m", "property": "magnetic ground state among collinear orders", "method": {"name": "r²SCAN+rVV10", "program": "dft", "known_error": "On compounds of Ce, Yb and the actinides in our tests, it told rightly whether a magnet has a net moment or is an antiferromagnet in 29 of 41, and gave moments to 30 of 43 that have no magnetic order."}, "notes": ["The moments are spins alone, and a site's is that within a sphere whose radius is about 0.4 of its atom's shortest bond.", "The values with spin–orbit coupling rest on a further run, with no atom moved and the spins started along c. All the others leave it out.", "r²SCAN binds trivalent Yb too weakly, by about 0.6 eV for each Yb atom beyond its usual error, and divalent YbCl₂ by 0.4, in our tests against measurement. It also puts Yb's filled 4f levels too high, which narrows the gap of a compound of divalent Yb or closes it.", "r²SCAN+rVV10 can give a metal moments that are too large, or that the real one lacks, and can choose the wrong order."], "caution": "Some of these results are doubtful; see the notes after them.", "values": {"magnetic_order": "antiferromagnetic", "kind_of_order_is_decided_in_this_method": true, "net_moment_μB_per_formula_unit": 0.0, "site_moments_μB": {"Yb": [0.77, -0.77]}, "with_spin_orbit": {"sizes_of_spin_moments_μB": {"Yb": 0.69}}, "without_it_on_the_same_k_points": {"sizes_of_spin_moments_μB": {"Yb": 0.77}}, "list_of_orders": [{"order": "the ground state's order (spins opposed in 2/3 of the Yb–Yb pairs at 4.04 Å, 2/3 at 6.99 Å and 1/3 at 8.26 Å)", "energy_meV_per_magnetic_atom": -7.4}, {"order": "spins opposed in 2/3 of the Yb–Yb pairs at 4.04 Å, 1/3 at 6.99 Å and 1/3 at 8.26 Å", "energy_meV_per_magnetic_atom": -7.4}, {"order": "spins opposed in 2/3 of the Yb–Yb pairs at 4.04 Å, 2/3 at 6.99 Å and 2/3 at 8.26 Å", "energy_meV_per_magnetic_atom": -6.9}, {"order": "spins opposed in none of the Yb–Yb pairs at 4.04 Å, none at 6.99 Å and all at 8.26 Å", "energy_meV_per_magnetic_atom": -0.5}, {"order": "parallel spins", "energy_meV_per_magnetic_atom": 0}]}, "structure": {"cell": {"a": 4.036, "c": 23.775}, "sites": [["Cs", "3a", 0, 0, 0], ["Yb", "3b", 0, 0, 0.5], ["S", "6c", 0, 0, 0.2262]], "relaxed_in": "r²SCAN+rVV10", "starting_structure": "a calculated one from the Materials Project"}, "ground_state": {"method": "r²SCAN+rVV10", "program": "dft", "energy_above_hull_meV_per_atom": 0}, "notes_on_the_results": {"notes": ["By their coarse meshes of k-points, the list's energies can be several meV off.", "Spins are opposed in 2/3 of the Yb–Yb pairs at 4.04 Å. The spins form alternating (101) layers, 3.5 Å apart.", "This is the lowest state found from ten collinear starts. The list's distances and energies, per Yb, are from rougher runs with fewer k-points, on the structure relaxed from parallel spins. With the full k-points, and relaxed only where that promised a gain, this state lies 7.3 meV per Yb below parallel spins. Relaxing this order promised next to no gain, so its structure is the one to which the parallel start relaxed. The list leaves out the state without moments, which lies at +262.", "With an open 4f shell on Yb, the crystal may really have a gap: in our tests r²SCAN left none in NaYbS₂, to which HSE06 gave 2.2 eV."]}}